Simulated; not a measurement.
{"what": "The least recoil energy that knocks Ag off a surface, as in sputtering and in the ion step of plasma atomic layer etching", "surface": "bare Ag(111)", "kick": "It's given to the Ag atom, along the outward normal.", "series": "Other records change the material, its ending, the modifier, its coverage, the kicked atoms or the angle.", "method": "Born–Oppenheimer molecular dynamics in plane-wave PAW DFT, with r²SCAN in VASP, a cutoff of 400 eV and no dipole correction. It has a shifted 2×2 mesh, Gaussian smearing of 0.2 eV, whose free energy it follows, and the PAW file Ag.", "search": "The kicked atoms are given one common velocity, and the rest start still, at 0 K. Velocity Verlet moves them on VASP's forces, with no thermostat and a time step that keeps each move under about 0.1 Å. As bonds stretch, the electrons are solved again from spin-polarised starts, and a lower state is taken. A trial near the threshold then goes back to about where that state became the lower. The energy that it still gains is added to the outward motion of the kicked atoms and their ligands. A trial ends once the leading atom has turned back, or has come clear, with whatever it carries, by 2.5 Å more than the covalent radii's sum and at least 4 Å, or by 0.8 Å less once it's over the whole slab and pulled by under 0.2 eV/Å. One that does neither in 1.6 ps or 700 steps, or that nears the slab's next image, counts as not leaving. One that is clear counts as leaving if it has energy to spare. That is its kinetic energy along the normal, less the binding that remains and the numerical drift of the total energy, of which a hot molecule, or one with atoms that weren't kicked, is charged only its rise's share. The binding comes from the slab and the fragment calculated apart, each neutral and as it stands. Kicks are tried until one that takes it off and one that doesn't lie within 6%. That assumes that a stronger kick never does less, which can fail where the atom runs into others or can take them with it. Where that seemed likely, a weaker kick was tried too.", "limits": "This is one site and one direction, and counts only the first flight. What leaves is taken to be neutral, and the electrons stay in their lowest state that was found. Their total spin is free to change, which a real flight may be too quick for, and would then cost more. There are no vibrations, which would spread the threshold, and no spin–orbit coupling, which would lower it for a heavy open-shell atom. It isn't the ion energy at which sputtering begins, since an ion passes on only part of its energy, and that has to be turned outwards.", "check_against_measurements": "Three thresholds in r²SCAN were checked against electron-beam damage. A threshold's largest part is the energy to free an atom, which was checked by 24 elements' cohesive energies, without zero-point or spin–orbit terms. In r²SCAN those are a mean of 0.36 eV (6%) off, and the differences between elements 0.51 eV (25%), of which 94% have the right sign. The three thresholds meet the marks that were set beforehand, but those differences miss theirs, of 20%, so a comparison between elemental solids is rough. Ag's own cohesive energy is 2.88 eV, 2.4% under the measured one (Kittel, 2005).", "slab": "Ag₆₀, over 86 Å². The slab was cut from the bulk crystal, with 5 atomic layers. The lowest 2 are held at the bulk's places. Its lattice is r²SCAN+rVV10's, from our DFT code. Its free atoms were relaxed in r²SCAN in VASP, to a largest force of 0.02 eV/Å. The relaxation was local, and in this one cell, so it can miss a reconstruction of the real face.", "threshold_in_r²SCAN": {"eV": 3.68, "between_eV": [3.659, 3.86], "found": "where the spare energy vanishes, by interpolation", "the_Ag_leaves_just_above_it_as": "Ag", "ratio_to_the_frozen_removal_energy": 1.06}, "the_kicked_atoms": {"about": "In r²SCAN, before the kick. Bonds are judged by distance, up to 1.25 times the covalent radii's sum, but none is counted between a compound's cations, and only one for an H on a non-metal. Bader's charges scatter by about 0.1 e between like atoms.", "kicked_mass_Da": 107.9, "depth_of_the_Ag_under_the_highest_atom_Å": 0.0, "bonds_to_the_rest_Å": {"Ag–Ag": [2.88, 2.88, 2.88, 2.88, 2.88, 2.88, 2.89, 2.91, 2.91]}, "Bader_charges_e": {"the_kicked_Ag": -0.02, "mean_of_the_atoms_that_hold_it": {"Ag": -0.01}}}, "frozen_removal_energy": {"about": "The energy to take the kicked atoms far away with every atom frozen, theirs and the slab's, as single points on the r²SCAN structure. The slab and the free atoms are each neutral, and each the lowest that a few starting spins led to. The other methods start from r²SCAN's electronic states, and only rVV10 has long-range dispersion. Nothing relaxes, so it's more than a desorption energy.", "eV": {"r²SCAN": 3.47, "r²SCAN+rVV10": 3.81, "PBEsol": 3.79, "RPBE": 2.31}, "the_methods": "agree that it costs energy", "spread_eV": 1.5, "spread_%_of_r²SCAN's": 43.2, "moments_in_r²SCAN_μB": {"free Ag": 1, "the slab that is left": 0.03}}, "trials_in_r²SCAN": [{"kick_eV": 3.659, "outcome": "Ag comes clear, but would fall back", "after_fs": 298, "steps_calculated": 66, "highest_rise_Å": 4.14, "kinetic_energy_along_the_normal_eV": 0.16, "binding_that_remains_eV": 0.16, "spare_eV": -0.02, "gained_by_changes_of_spin_state_eV": 0.03, "drift_of_the_total_energy_%_of_the_kick": 0.5}, {"kick_eV": 3.86, "outcome": "Ag leaves", "after_fs": 275, "steps_calculated": 61, "highest_rise_Å": 4.28, "kinetic_energy_along_the_normal_eV": 0.33, "binding_that_remains_eV": 0.13, "spare_eV": 0.18, "gained_by_changes_of_spin_state_eV": 0.04, "drift_of_the_total_energy_%_of_the_kick": 0.5}, {"kick_eV": 5.154, "outcome": "Ag leaves", "after_fs": 184, "steps_calculated": 53, "highest_rise_Å": 4.27, "kinetic_energy_along_the_normal_eV": 1.69, "binding_that_remains_eV": 0.14, "spare_eV": 1.51, "gained_by_changes_of_spin_state_eV": 0.02, "drift_of_the_total_energy_%_of_the_kick": 0.7}], "the_slowest_flight_that_left": {"about": "In r²SCAN, after the kick of 3.86 eV. The rise, the kinetic energy and the pull are along the normal, for the centre of mass of the kicked atoms with any ligands that hung on them, less any that have broken away. Their moment is that within the PAW spheres, which hold only part of it.", "columns": ["fs", "rise_Å", "kinetic_energy_eV", "the_cell's_potential_energy_eV", "pull_back_eV_per_Å", "moment_μB"], "rows": [[21.95, 0.57, 3.61, 0.25, 0.66, 0.0], [39.99, 1.02, 3.26, 0.59, 0.9, 0.0], [63.16, 1.55, 2.71, 1.12, 1.16, 0.0], [89.05, 2.09, 2.06, 1.74, 1.23, 0.0], [113.88, 2.53, 1.53, 2.27, 1.15, 0.0], [148.77, 3.05, 0.99, 2.84, 0.93, 0.0], [190.77, 3.54, 0.59, 3.25, 0.7, 0.0], [244.77, 4.04, 0.39, 3.37, 0.3, 0.29]], "hardest_pull_eV_per_Å": 1.25, "at_a_rise_of_Å": 2.18, "as_Ag_comes_clear": {"angle_from_the_normal_deg": 0, "kinetic_energy_of_its_sideways_motion_eV": 0.0, "kinetic_energy_of_the_slab_eV": 0.14, "largest_move_of_an_atom_of_the_slab_Å": 0.1}}, "least_energy_of_a_particle_that_could_give_the_kick": {"about": "By the kinematics of one elastic head-on collision, from the r²SCAN threshold. They hold only for one direct hit from behind the atom, as by an electron that has crossed a thin foil, and aren't thresholds for a plasma's ions.", "an_ion_eV": {"He": 26.7, "Ne": 6.93, "Ar": 4.67, "Kr": 3.74, "Xe": 3.72}, "an_electron_keV": 157.0}, "tests_of_the_method": {"The frozen removal energy in r²SCAN on a shifted 4×4 mesh": {"eV": 3.55, "difference_eV": 0.09, "difference_%": 2.5}}, "structure": {"about": "In Å, with atoms counted from 0.", "cell": [[9.985, 0.0, 0.0], [-4.993, 8.648, 0.0], [0.0, 0.0, 23.4]], "symbols": ["Ag", "Ag", "Ag", "Ag", "Ag", "Ag", "Ag", "Ag", "Ag", "Ag", "Ag", "Ag", "Ag", "Ag", "Ag", "Ag", "Ag", "Ag", "Ag", "Ag", "Ag", "Ag", "Ag", "Ag", "Ag", "Ag", "Ag", "Ag", "Ag", "Ag", "Ag", "Ag", "Ag", "Ag", "Ag", "Ag", "Ag", "Ag", "Ag", "Ag", "Ag", "Ag", "Ag", "Ag", "Ag", "Ag", "Ag", "Ag", "Ag", "Ag", "Ag", "Ag", "Ag", "Ag", "Ag", "Ag", "Ag", "Ag", "Ag", "Ag"], "positions": [[-1.664, 2.883, 2.0], [-1.664, 5.765, 2.0], [-4.161, 7.206, 2.0], [0.832, 1.441, 2.0], [0.832, 4.324, 2.0], [3.328, 0.0, 2.0], [3.328, 2.883, 2.0], [3.328, 5.765, 2.0], [0.832, 7.206, 2.0], [5.825, 1.441, 2.0], [5.825, 4.324, 2.0], [8.321, 0.0, 2.0], [-0.832, 1.441, 4.354], [-0.832, 4.324, 4.354], [-3.328, 5.765, 4.354], [1.664, 0.0, 4.354], [1.664, 2.883, 4.354], [-0.832, 7.206, 4.354], [4.161, 1.441, 4.354], [4.161, 4.324, 4.354], [1.664, 5.765, 4.354], [6.657, 0.0, 4.354], [6.657, 2.883, 4.354], [4.161, 7.206, 4.354], [-0.008, -0.012, 6.726], [-0.007, 2.87, 6.725], [-2.505, 4.311, 6.725], [-2.504, 7.194, 6.724], [2.488, 1.429, 6.724], [-0.008, 5.752, 6.724], [4.985, -0.013, 6.725], [4.985, 2.87, 6.724], [2.489, 4.311, 6.725], [2.488, 7.194, 6.725], [7.481, 1.428, 6.724], [4.985, 5.753, 6.724], [-4.174, 7.183, 9.1], [0.818, 1.419, 9.099], [-1.677, 2.859, 9.1], [-1.678, 5.742, 9.099], [3.316, -0.023, 9.099], [0.817, 4.301, 9.1], [0.819, 7.185, 9.1], [5.812, 1.419, 9.099], [3.316, 2.859, 9.1], [3.315, 5.743, 9.099], [8.308, -0.023, 9.1], [5.811, 4.301, 9.1], [-3.352, 5.727, 11.476], [1.64, -0.039, 11.476], [-0.856, 1.403, 11.476], [-0.855, 4.285, 11.476], [-0.855, 7.168, 11.477], [1.642, 2.845, 11.476], [1.64, 5.727, 11.476], [6.634, -0.038, 11.475], [4.138, 1.402, 11.476], [4.138, 4.285, 11.476], [4.138, 7.169, 11.476], [6.634, 2.846, 11.478]], "held_atoms": [0, 1, 2, 3, 4, 5, 6, 7, 8, 9, 10, 11, 12, 13, 14, 15, 16, 17, 18, 19, 20, 21, 22, 23], "kicked_atoms": [49], "direction_of_the_kick": [0, 0, 1], "moves_of_over_0.2_Å_by_the_end_of_the_trial_at_3.86_eV": {"Ag 49": [0.01, 0.0, 4.28]}}, "run_times": ["r²SCAN relaxation in VASP (60 atoms): 782 s on 32 vCPUs (AMD EPYC).", "single point in VASP (r²SCAN), 7 runs (59 to 60 atoms): 142 to 1,283 s each on 32 vCPUs (AMD EPYC, Intel Xeon).", "single points of a free atom or molecule in VASP, in several spin states (r²SCAN) (1 atoms): 65 s on 16 vCPUs (AMD EPYC).", "a leg of a r²SCAN trajectory in VASP, 8 runs (60 atoms): 723 to 5,411 s each on 32 vCPUs (AMD EPYC, Intel Xeon).", "single points in VASP (r²SCAN, r²SCAN+rVV10, PBEsol, RPBE), 2 runs (59 to 60 atoms): 228 to 534 s each on 32 vCPUs (AMD EPYC, Intel Xeon).", "single points of a free atom or molecule in VASP, in several spin states (r²SCAN, r²SCAN+rVV10, PBEsol, RPBE) (1 atoms): 115 s on 16 vCPUs (AMD EPYC).", "r²SCAN single point in VASP, with Bader's charges by critic2 (60 atoms): 305 s on 32 vCPUs (AMD EPYC)."]}